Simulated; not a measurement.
{"formula": "SiNF", "space_group": "Pmn2_1", "property": "dielectric response", "method": {"name": "r²SCAN perturbation theory for the field, and r²SCAN+rVV10 finite displacements for the vibrations, at 0 K", "program": "dft", "known_error": "In our tests against measurements, in r²SCAN, electronic permittivities of main-group and closed-shell compounds were typically 4% too high (65 crystals), and static ones under 20 were 4% off (85, mostly measured at room temperature)."}, "notes": ["The indices and the reflectance, at normal incidence, hold well below the gap and above the vibrations, and the polarisability is by Clausius and Mossotti's relation. A single permittivity is a mean over directions, and the single index and the reflectance follow from the mean electronic permittivity. The principal indices are listed lowest first, and the birefringence is their spread.", "Tensors have x along a and y in the plane of a and b, and a Born tensor is that of the atom at its site's listed position, with a row for each direction of the field.", "The listed frequencies are harmonic, at Γ and transverse, with each degenerate set given once. Stability away from Γ wasn't calculated.", "The static permittivity is for a cell that keeps its shape, so it leaves out any part from a piezoelectric strain.", "The remaining notes are on the crystal's structure and ground state.", "The gap in r²SCAN+rVV10 is typically 20 to 30% too narrow, by our tests."], "caution": "The crystal's structure or ground state is in some doubt; see the notes after the results.", "structure": {"cell": {"a": 2.892, "b": 4.823, "c": 4.829}, "sites": [["Si", "2a", 0, 0.1114, 0], ["N", "2a", 0, 0.984, 0.3332], ["F", "2a", 0, 0.4399, 0.0243]], "relaxed_in": "r²SCAN+rVV10", "starting_structure": "a calculated one from the Alexandria database"}, "values": {"static_permittivity": 5.27, "electronic_permittivity": 2.84, "ionic_permittivity": 2.43, "refractive_index": 1.69, "principal_refractive_indices": [1.563, 1.734, 1.756], "birefringence": 0.193, "reflectance_below_the_gap": 0.065, "electronic_polarisability_Å3_per_formula_unit": 3.06, "static_permittivity_tensor": [[6.17, 0, 0], [0, 3.5, 0], [0, 0, 6.15]], "electronic_permittivity_tensor": [[3.08, 0, 0], [0, 2.44, 0], [0, 0, 3.01]], "born_charges_e": [{"site": "Si", "mean": 3.2, "tensor": [[3.55, 0, 0], [0, 2.59, -0.14], [0, -0.16, 3.47]]}, {"site": "N", "mean": -2.22, "tensor": [[-2.78, 0, 0], [0, -1.17, 0.34], [0, 0.39, -2.73]]}, {"site": "F", "mean": -0.98, "tensor": [[-0.77, 0, 0], [0, -1.42, -0.03], [0, -0.04, -0.74]]}], "infrared_active_frequencies_cm-1": [139, 227, 263, 328, 447, 532, 711, 859, 909, 912, 958, 1028], "permittivity_that_each_adds": [0.18, 0.45, 0.0, 0.07, 0.35, 0.13, 0.02, 0.14, 0.58, 0.07, 0.38, 0.07], "other_optical_frequencies_cm-1": [175, 356, 915], "highest_polar_longitudinal_frequency_cm-1": 1159}, "ground_state": {"method": "r²SCAN+rVV10", "program": "dft", "energy_above_hull_meV_per_atom": 13, "magnetic_order": "none"}, "notes_on_the_results": {"notes": ["Light that passes straight through the layers has indices of 1.734 and 1.756, which differ by 0.022.", "For a field straight across the layers the static permittivity is 3.50. Of the 2.43 that the ions add to the mean permittivity, 0.58 comes from the vibration at 909 cm⁻¹ (kinetic energy 67% N and 33% Si), 0.45 from that at 227 cm⁻¹ (69% F, 21% Si and 10% N) and 0.38 from that at 958 cm⁻¹ (63% N and 31% Si). The lowest vibration that adds 0.1 or more is at 139 cm⁻¹ (51% F, 36% N and 13% Si), and adds 0.18. The polar vibrations' mean frequency, weighted by what each adds and taken over inverse squares, is 329 cm⁻¹.", "The lowest optical vibration's kinetic energy is 51% F, 36% N and 13% Si, and the highest one's 89% N and 11% Si.", "The remaining notes are on the crystal's structure and ground state.", "The crystal lies 13 meV per atom above another structure of this formula, one from our own calculations in space group Pca2_1."]}, "run_times": {"this_property": ["r²SCAN+rVV10 finite-difference Γ-point phonons with their ground state (6 atoms, 128 k-points): 11 s on 16 vCPUs (AMD EPYC).", "r²SCAN DFPT permittivity and Born charges with their ground state (6 atoms, 128 k-points, further k-points of its own for the field's response): 10 s on 4 vCPUs (Intel Xeon 6975P-C).", "Together these used 3.6 vCPU-minutes."]}}